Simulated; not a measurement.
{"formula": "CsMgH3", "space_group": "Pmmn", "property": "band gap", "method": {"name": "HSE06, without phonons or spin–orbit coupling, but for the values that name the coupling", "program": "dft", "known_error": "In our tests on 150 semiconductors to which it gave 1 to 4 eV, HSE06 missed the measured gap by 0.3 eV on average, and was up to about 1 eV too narrow in ionic ones."}, "notes": ["Coordinates of k are in the reciprocal axes of the conventional cell."], "structure": {"origin_choice": 2, "cell": {"a": 6.112, "b": 9.944, "c": 8.55}, "sites": [["Cs", "2a", 0.25, 0.25, 0.1802], ["Cs", "4e", 0.25, 0.0261, 0.662], ["Mg", "2b", 0.25, 0.75, 0.3629], ["Mg", "4e", 0.25, 0.6103, 0.0723], ["H", "2b", 0.25, 0.75, 0.9053], ["H", "4c", 0, 0, 0], ["H", "4e", 0.25, 0.5522, 0.2915], ["H", "4f", 0.5161, 0.25, 0.4971], ["H", "4f", 0.5497, 0.25, 0.8342]], "relaxed_in": "r²SCAN", "starting_structure": "a measured one, of the deuterated compound, from the Crystallography Open Database"}, "values": {"band_gap_eV": 3.94, "gap_type": "indirect", "valence_top_at": "Γ", "conduction_bottom_at": "zone-boundary point k = (0, 0, 0.5)", "least_direct_gap_eV": 4.02, "least_direct_gap_at": "zone-boundary point k = (0, 0, 0.5)", "band_gap_with_spin_orbit_eV": 3.94}, "ground_state": {"method": "r²SCAN", "program": "dft", "energy_above_hull_meV_per_atom": 0, "band_gap_eV": 3.51, "magnetic_order": "none"}, "notes_on_the_results": {"notes": ["Spin–orbit coupling doesn't change the gap in r²SCAN on this structure, and so is taken not to change HSE06's."]}, "run_times": {"this_property": ["HSE06 single point with band energies (30 atoms, 12 k-points, bands at 7 k-points): 35 s on 16 vCPUs (AMD EPYC).", "r²SCAN+SOC single point with band energies (30 atoms, 24 k-points, with a search for the band edges over many further k-points): 21 s on 16 vCPUs (AMD EPYC).", "Together these used 15 vCPU-minutes.", "Of these, the runs added for a study of the band edges with spin–orbit coupling (methods run: r²SCAN+SOC) used 5.6 vCPU-minutes.", "A calculation may also rest on runs that weren't added for it."]}}